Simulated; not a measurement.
{"formula": "ScPd3", "space_group": "Pm-3m", "property": "electron–phonon coupling and superconductivity", "method": {"name": "Harmonic phonons and their coupling to the electrons by linear response in r²SCAN, without spin–orbit coupling, and then the isotropic Eliashberg equations, with an assumed μ* of 0.13, the conventional value (arXiv:cond-mat/9604124), which we take at the phonons' root mean square energy", "program": "dft", "known_error": "In our tests on 39 superconductors it gave 0.3 to 5.5 times the measured transition temperature, and typically 1.3 times, on 20 its λ was typically 1.5 times the value inferred from experiment, and a few metals that hardly superconduct, or don't, got transitions of up to 12 K."}, "notes": ["The mesh of phonons stands for a supercell 12 Å wide. The electrons' smearing of 0.4 eV, with which the phonons were calculated, can hide a weak charge-density wave. For the sums over the Fermi surface, the phonons and their coupling were interpolated onto a much denser mesh.", "A transition temperature of zero means that none was found down to 0.1 K."], "caution": "Some of these results are doubtful; see the notes after them.", "structure": {"cell": {"a": 3.974}, "sites": [["Sc", "1a", 0, 0, 0], ["Pd", "3c", 0, 0.5, 0.5]], "relaxed_in": "r²SCAN", "starting_structure": "a measured one from the Crystallography Open Database"}, "values": {"electron_phonon_coupling_lambda": 0.25, "lambda_by_the_element_that_moves": {"Sc": 0.04, "Pd": 0.21}, "three_lowest_branches_share_of_lambda_percent": 47, "most_strongly_coupled_share_of_the_zone_that_gives_half_of_lambda_percent": 34, "superconducting_temperature_K": 0.0, "superconducting_temperature_at_other_mu_star_K": {"0.10": 0, "0.16": 0}, "superconducting_temperature_anisotropic_K": 0.0, "sommerfeld_coefficient_with_phonon_enhancement_mJ_per_K2_per_mol_of_formula_units": 7.3, "states_of_both_spins_at_fermi_level_per_eV_per_atom": 0.62, "plasma_energy_eV": 4.9, "root_mean_square_fermi_speed_1e6_m_per_s": 0.48, "coupling_weighted_logarithmic_mean_phonon_energy_meV": 13, "coupling_weighted_root_mean_square_phonon_energy_meV": 16, "lambda_times_mean_square_phonon_energy_meV2": 61, "phonon_energy_below_which_half_of_lambda_lies_meV": 14, "highest_phonon_energy_meV": 27}, "ground_state": {"method": "r²SCAN", "program": "dft", "energy_above_hull_meV_per_atom": 0, "magnetic_order": "none"}, "notes_on_the_results": {"notes": ["With an eighth of the points on the mesh for the Fermi surface, λ comes out within 1%. The full mesh's density of states is within 3% of the converged one. The phonons' own mesh wasn't refined. The phonons were calculated directly at none of the wavevectors that would double the primitive cell, so an instability there could be missed."]}, "run_times": {"this_property": ["r²SCAN single point (4 atoms, 128 k-points): 5 s on 4 vCPUs (Intel Xeon).", "r²SCAN relaxation, 2 runs (4 atoms, 4 steps): 9 s (686 k-points) and 21 s (3,456 k-points) on 4 vCPUs (Intel Xeon).", "r²SCAN DFPT electron–phonon coupling with its ground state, Boltzmann resistivity and Eliashberg equations (4 atoms, 9×9×9 k-mesh, 3×3×3 q-mesh, 24×24×24 fine k- and q-mesh): 3.3 min on 16 vCPUs (Intel Xeon).", "Together these used 56 vCPU-minutes."]}}